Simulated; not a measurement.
{"formula": "C4H10ClNO3", "space_group": "P2_1", "property": "spin–orbit splittings at the band edges", "method": {"name": "r²SCAN with spin–orbit coupling", "program": "dft", "known_error": "In our tests on 11 semiconductors with no atom heavier than tellurium, r²SCAN's split-off energies were typically 5% under the measured ones (in Carrier and Wei, arXiv:cond-mat/0403409), while its gaps are usually too narrow, and its spin splittings have had only one test against measurement (Sakano et al., arXiv:1205.3005)."}, "notes": ["The bands, and so the gap, were made self-consistent with spin–orbit coupling, with no atom moved.", "Coordinates of k are in the reciprocal axes of the conventional cell.", "The remaining notes are on the crystal's structure and ground state.", "In a crystal of molecules, the gap in r²SCAN+rVV10 was typically 35 to 45% narrower than by G₀W₀ in our tests."], "structure": {"cell": {"a": 5.193, "b": 6.337, "c": 11.38, "beta": 88.35}, "sites": [["C", "2a", 0.1765, 0, 0.2343], ["C", "2a", 0.2384, 0.1165, 0.3467], ["C", "2a", 0.2591, 0.0958, 0.5515], ["C", "2a", 0.3088, 0.7879, 0.2224], ["H", "2a", 0.0326, 0.4781, 0.7678], ["H", "2a", 0.1384, 0.2349, 0.563], ["H", "2a", 0.1237, 0.2616, 0.1282], ["H", "2a", 0.2174, 0.9781, 0.6187], ["H", "2a", 0.2531, 0.0566, 0.0558], ["H", "2a", 0.2447, 0.6855, 0.2949], ["H", "2a", 0.2523, 0.7139, 0.1399], ["H", "2a", 0.3399, 0.1958, 0.808], ["H", "2a", 0.4362, 0.2029, 0.1445], ["H", "2a", 0.4614, 0.1399, 0.5515], ["O", "2a", 0.2034, 0.995, 0.4406], ["O", "2a", 0.3073, 0.2988, 0.3483], ["O", "2a", 0.4219, 0.3246, 0.7774], ["N", "2a", 0.255, 0.139, 0.1348], ["Cl", "2a", 0.2299, 0.9122, 0.8899]], "relaxed_in": "r²SCAN+rVV10", "starting_structure": "a measured one from the Crystallography Open Database"}, "values": {"r²SCAN_gap_without_the_coupling_eV": 5.57, "r²SCAN_gap_with_the_coupling_eV": 5.57, "valence_top_at": "near k = (0.25, 0.38, −0.08)", "conduction_bottom_at": "Γ", "valence_spin_splitting_meV": 4, "conduction_spin_splitting_meV": 0, "conduction_spin_splitting_coefficient_α_eV_Å": "under 0.05"}, "ground_state": {"method": "r²SCAN+rVV10", "program": "dft", "energy_above_hull_meV_per_atom": 181, "magnetic_order": "none"}, "notes_on_the_results": {"notes": ["Without the coupling, neither edge is a threefold level that lies clear of the other bands, so no split-off energy is given.", "Spins at the valence edge: the band's two branches lie 3.9 meV apart. The edge is a valley away from the k-points at which time reversal makes them meet, so it has no linear coefficient.", "Spins at the conduction edge: the band's two branches lie within 1 meV of each other. Near Γ they have no splitting that is linear in k, or one with a coefficient under 0.05 eV Å."]}, "run_times": {"this_property": ["r²SCAN single point (38 atoms, 24 k-points): 14 s on 4 vCPUs (AMD EPYC).", "r²SCAN single point (38 atoms, 108 k-points): 19 s on 16 vCPUs (AMD EPYC).", "r²SCAN single point with band energies, 2 runs (38 atoms, 24 k-points): 10 s (bands at 20 k-points) and 19 s (bands at 82 k-points) on 16 vCPUs (AMD EPYC).", "r²SCAN+SOC single point with band energies (38 atoms, 24 k-points, with a search for the band edges over many further k-points): 89 s on 16 vCPUs (AMD EPYC).", "Together these used 37 vCPU-minutes."]}}